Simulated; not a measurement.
{"formula": "FePdCl5", "space_group": "C2/c", "property": "Bader charges", "method": {"name": "r²SCAN+U+rVV10 (U = 2.5 eV on Fe), with Bader's analysis of the density", "program": "our DFT code", "known_error": "In our tests on over 100 crystals, our DFT code's and VASP's mean charges of an element differed by 0.01 e in the median, and by about 0.3 e at most, in perchlorates, where our DFT code's match a calculation with all the electrons."}, "notes": ["Sites are numbered by element in the order of the structure's list, and are given only where an element's atoms differ by 0.05 e or more.", "A Bader charge is not an oxidation state: in a salt it's usually smaller, and in an alloy it also counts how the atoms share the space.", "Our own script averages the atoms' charges, and gives any maximum of the density on a bond between two like atoms of a non-metal or metalloid to those atoms.", "The remaining notes are on the crystal's structure and ground state.", "In our tests on five chlorides and bromides, the gap in r²SCAN with a U was up to 1.5 eV too narrow.", "r²SCAN+U+rVV10 can choose the wrong magnetic order, or give one to a crystal that really has none."], "structure": {"cell": {"a": 8.591, "b": 11.45, "c": 8.282, "beta": 116.08}, "sites": [["Fe", "4e", 0, 0.3959, 0.25], ["Pd", "4a", 0, 0, 0], ["Cl", "4e", 0, 0.9076, 0.25], ["Cl", "8f", 0.0114, 0.2871, 0.4667], ["Cl", "8f", 0.2081, 0.461, 0.8398]], "relaxed_in": "r²SCAN+U+rVV10 (U = 2.5 eV on Fe)", "starting_structure": "a calculated one from the Alexandria database"}, "values": {"mean_charges_e": {"Fe": 1.59, "Pd": 0.74, "Cl": -0.47}, "charges_of_unlike_sites_e": {"Cl1": -0.34, "Cl2": -0.54, "Cl3": -0.46}, "mean_basin_volumes_Å3": {"Fe": 11.7, "Pd": 19.2, "Cl": 30.2}}, "ground_state": {"method": "r²SCAN+U+rVV10", "program": "our DFT code", "energy_above_hull_meV_per_atom": 107, "magnetic_order": "antiferromagnetic"}, "run_times": {"this_property": ["Our DFT code, r²SCAN+U+rVV10 single point with Bader charges (28 atoms, 64 k-points, spin-polarised): 2.1 min on 16 vCPUs (Intel Xeon)."]}}